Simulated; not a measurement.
{"formula": "C10H12Br4O", "space_group": "P2_1", "property": "relaxed structure and formation energy", "method": {"name": "r²SCAN+rVV10", "program": "dft", "known_error": "On molecular and organic crystals with hydrogen in our tests, none with a Hubbard U, it put 14 formation energies 0.1 eV per atom below their measured enthalpies, and made volumes 5% too small, on average. Its competing phases and elements may have used any of our builds. Put on one zero, their energies agreed within 0.13 meV per atom in nine of ten, but about one magnetic run in fifty ended in another state."}, "notes": ["The hull is built from a list of measured and predicted phases of these elements, in the same method. Most of those were relaxed by a learned potential and then loosely by DFT, which in a few left the potential's cell as it was.", "The formation energy leaves out zero-point energy, which matters with so much hydrogen.", "The cohesive energy is relative to free atoms, and not to free molecules.", "An organic compound can lie far above the hull and still keep, since its bonds change only over high barriers.", "The groups are judged by their atoms' distances, and leave out bonds to metals.", "A label such as C1 counts that element's sites, in the structure's order.", "The formation energy is relative to graphite, H₂ molecules, O₂ molecules and solid Br₂.", "Our list of phases has no other structure of this formula, so none was compared.", "In a crystal of molecules, the gap in r²SCAN+rVV10 was typically 35 to 45% narrower than by G₀W₀ in our tests."], "values": {"formation_energy_eV_per_atom": -0.095, "energy_above_hull_meV_per_atom": 188, "cohesive_energy_eV_per_atom": 4.31, "band_gap_eV": 3.47, "gap_is_direct": false, "least_direct_gap_eV": 3.63, "density_g_per_cm3": 2.47, "volume_Å3_per_atom": 11.63, "magnetic_order": "none", "covalent_groups_of_non_metals_per_formula_unit": {"C10H12Br4O": 1}, "dimensions_of_bonding": 0, "is_polar": true, "nearest_neighbours_Å": {"H–O": 0.97, "C–H": 1.08, "C–C": 1.33, "C–O": 1.39, "C–Br": 1.89}, "neighbours": {"C1": "1 C at 1.33 Å and 2 Br at 1.89 Å", "C2": "1 H at 1.08 Å and 3 C (2 at 1.52 and 1 at 1.55 Å)", "C3": "3 C (1 at 1.33, 1 at 1.52 and 1 at 1.54 Å)", "C4 and C7": "2 H at 1.09 Å (107 to 109° apart) and 2 C at 1.54 to 1.55 Å (C–C–C 103 to 104°)", "C5": "2 C at 1.52 and 1.57 Å (95° apart) and 2 Br at 1.97 Å", "C6": "4 C (3 at 1.54 and 1 at 1.58 Å)", "C8 and C10": "3 H at 1.08 to 1.09 Å and 1 C at 1.54 Å", "C9": "1 O at 1.39 Å and 3 C (1 at 1.54, 1 at 1.57 and 1 at 1.58 Å)", "H1, H2, H3, H4, H5, H6, H7, H8, H9, H11 and H12": "1 C at 1.08 to 1.09 Å", "H10": "1 O at 0.97 Å, facing 1 Br at 2.52 Å (O–H···Br 164°)", "O": "1 H at 0.97 Å and 1 C at 1.39 Å", "Br1, Br2, Br3 and Br4": "1 C at 1.89 to 1.97 Å"}, "lowest_mixture_of_other_formulas": [{"formula": "C", "share_of_atoms": 0.315}, {"formula": "CH4", "space_group": "I-43m", "share_of_atoms": 0.278, "formation_energy_eV_per_atom": -0.258, "structure_is_from": "the Materials Project"}, {"formula": "HBr", "space_group": "Cmc2_1", "share_of_atoms": 0.222, "formation_energy_eV_per_atom": -0.264, "structure_is_from": "the Materials Project"}, {"formula": "(H3O)Br", "space_group": "R3m", "share_of_atoms": 0.185, "formation_energy_eV_per_atom": -0.827, "structure_is_from": "the Materials Project"}], "energy_above_that_mixture_meV_per_atom": 188}, "structure": {"cell": {"a": 8.777, "b": 7.578, "c": 9.447, "beta": 91.77}, "sites": [["C", "2a", 0.0099, 0, 0.1272], ["C", "2a", 0.1109, 0.0338, 0.3762], ["C", "2a", 0.1283, 0.0116, 0.2181], ["C", "2a", 0.1566, 0.2269, 0.4121], ["C", "2a", 0.2502, 0.9339, 0.4331], ["C", "2a", 0.299, 0.0228, 0.188], ["C", "2a", 0.3322, 0.2267, 0.3989], ["C", "2a", 0.3397, 0.186, 0.1001], ["C", "2a", 0.3667, 0.0401, 0.3441], ["C", "2a", 0.3664, 0.8646, 0.1099], ["H", "2a", 0.0018, 0.9934, 0.4162], ["H", "2a", 0.0978, 0.3173, 0.339], ["H", "2a", 0.1244, 0.2586, 0.5198], ["H", "2a", 0.3205, 0.1586, -0.0122], ["H", "2a", 0.2731, 0.3026, 0.1251], ["H", "2a", 0.3063, 0.8469, 0.0081], ["H", "2a", 0.3621, 0.7409, 0.1675], ["H", "2a", 0.3743, 0.3265, 0.3273], ["H", "2a", 0.3896, 0.2468, 0.5016], ["H", "2a", 0.4295, 0.5557, 0.5726], ["H", "2a", 0.4609, 0.215, 0.1174], ["H", "2a", 0.4854, 0.894, 0.0898], ["O", "2a", 0.4814, 0.4899, 0.6478], ["Br", "2a", 0.0269, 0.9985, 0.9283], ["Br", "2a", 0.1939, 0.4931, 0.813], ["Br", "2a", 0.2323, 0.6787, 0.3998], ["Br", "2a", 0.2845, 0.9583, 0.639]], "relaxed_in": "r²SCAN+rVV10", "before_relaxation": {"source": "a measured one from the Crystallography Open Database", "space_group": "P2_1", "cell": {"a": 8.894, "b": 7.74, "c": 9.587, "beta": 91.53}, "sites": [["C", "2a", 0.014, 0, 0.1261], ["C", "2a", 0.1108, 0.0319, 0.3742], ["C", "2a", 0.1295, 0.0148, 0.2183], ["C", "2a", 0.1552, 0.2243, 0.4095], ["C", "2a", 0.2479, 0.9339, 0.4298], ["C", "2a", 0.2995, 0.0254, 0.1903], ["C", "2a", 0.3274, 0.2206, 0.4004], ["C", "2a", 0.3376, 0.1869, 0.1038], ["C", "2a", 0.3636, 0.0403, 0.3446], ["C", "2a", 0.3643, 0.8682, 0.1123], ["H", "2a", 0.0139, 0.9933, 0.4093], ["H", "2a", 0.1108, 0.304, 0.3421], ["H", "2a", 0.1244, 0.2563, 0.5023], ["H", "2a", 0.2838, 0.1826, 0.0157], ["H", "2a", 0.3089, 0.2888, 0.1536], ["H", "2a", 0.319, 0.8615, 0.0204], ["H", "2a", 0.343, 0.7644, 0.1627], ["H", "2a", 0.362, 0.3093, 0.3375], ["H", "2a", 0.3747, 0.2384, 0.4916], ["H", "2a", 0.4341, 0.5585, 0.6878], ["H", "2a", 0.4437, 0.1897, 0.0882], ["H", "2a", 0.4712, 0.8814, 0.1052], ["O", "2a", 0.4859, 0.4909, 0.6441], ["Br", "2a", 0.0339, 0.9917, 0.9332], ["Br", "2a", 0.1865, 0.4909, 0.8156], ["Br", "2a", 0.2334, 0.6873, 0.394], ["Br", "2a", 0.28, 0.9514, 0.6308]]}}, "measured": ["The calculation began from the structure of COD 2003359 (Kubicki et al., Acta Crystallographica C, 1995, doi:10.1107/S0108270194009406)."], "notes_on_the_results": {"notes": ["DFT reaches this structure both by itself and after a learned potential has taken the relaxation's first steps. No distortion of lower symmetry was looked for, except any that an order of spins or orbitals brings, so the crystal may be unstable against one.", "The strongest bonds, judged by their lengths, form separate C₁₀H₁₂OBr₄ groups, and the shortest contact between those is H–H at 2.19 Å. Between atoms other than H it is O–Br at 3.01 Å.", "No moments survive from a start with parallel spins.", "The band gap is indirect, from the zone-boundary point k = (0.5, 0, 0) to the zone-boundary point k = (0, 0.5, 0.5). The least direct gap lies at a point near k = (0.29, 0.41, 0.32). Here k is in the reciprocal axes of the conventional cell."]}, "run_times": {"relaxation_and_ground_state": ["The learned potential PET-MAD, first guess at the structure, which DFT may not use (54 atoms): 37 s on 4 vCPUs (AMD EPYC).", "r²SCAN+rVV10 single point, 2 runs (54 atoms, 3×3×3 k-mesh, spin-polarised): 31 to 34 s each on 16 vCPUs (Intel Xeon).", "r²SCAN+rVV10 relaxation, 4 runs (54 atoms): from 23 s (12 k-points, 7 steps) to 87 s (3×3×3 k-mesh, 13 steps) on 16 vCPUs (Intel Xeon), summing to 4.0 min.", "r²SCAN+rVV10 single point with band energies, 4 runs (54 atoms, 3×3×3 k-mesh): from 34 s (bands at 15 k-points) to 50 s (bands at 37 k-points) on 16 vCPUs (Intel Xeon), summing to 2.8 min.", "Together these used 2.2 vCPU-hours."]}}